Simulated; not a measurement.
{"formula": "C16H13N3O5", "space_group": "P2_1", "property": "relaxed structure and formation energy", "method": {"name": "r²SCAN+rVV10", "program": "dft", "known_error": "On molecular and organic crystals with hydrogen in our tests, none with a Hubbard U, it put 14 formation energies 0.1 eV per atom below their measured enthalpies, and made volumes 5% too small, on average. Its competing phases and elements may have used any of our builds. Put on one zero, their energies agreed within 0.13 meV per atom in nine of ten, but about one magnetic run in fifty ended in another state."}, "notes": ["The hull is built from a list of measured and predicted phases of these elements, in the same method. Most of those were relaxed by a learned potential and then loosely by DFT, which in a few left the potential's cell as it was.", "The formation energy leaves out zero-point energy, which matters with so much hydrogen.", "The cohesive energy is relative to free atoms, and not to free molecules.", "An organic compound can lie far above the hull and still keep, since its bonds change only over high barriers.", "The groups are judged by their atoms' distances, and leave out bonds to metals.", "A label such as C1 counts that element's sites, in the structure's order.", "The formation energy is relative to graphite, H₂ molecules, O₂ molecules and N₂ molecules.", "Our list of phases has no other structure of this formula, so none was compared.", "In a crystal of molecules, the gap in r²SCAN+rVV10 was typically 35 to 45% narrower than by G₀W₀ in our tests."], "structure": {"cell": {"a": 7.067, "b": 9.24, "c": 10.777, "beta": 91.15}, "sites": [["C", "2a", 0.0401, 0, 0.363], ["C", "2a", 0.0561, 0.6272, 0.6995], ["C", "2a", 0.0732, 0.6381, 0.8286], ["C", "2a", 0.1311, 0.7385, 0.628], ["C", "2a", 0.1627, 0.756, 0.8845], ["C", "2a", 0.2214, 0.8566, 0.6835], ["C", "2a", 0.2329, 0.9575, 0.3124], ["C", "2a", 0.2377, 0.8659, 0.8119], ["C", "2a", 0.2375, 0.4294, 0.191], ["C", "2a", 0.2646, 0.4109, 0.0644], ["C", "2a", 0.2872, 0.3223, 0.274], ["C", "2a", 0.34, 0.2836, 0.0247], ["C", "2a", 0.3815, 0.1631, 0.1064], ["C", "2a", 0.3904, 0.0733, 0.3222], ["C", "2a", 0.4155, 0.1272, 0.4477], ["C", "2a", 0.4269, 0.1691, 0.5533], ["H", "2a", 0.0127, 0.5539, 0.8859], ["H", "2a", 0.0509, 0.4044, 0.6474], ["H", "2a", 0.0526, 0.022, 0.4624], ["H", "2a", 0.1184, 0.7318, 0.5277], ["H", "2a", 0.1741, 0.7621, 0.9849], ["H", "2a", 0.2214, 0.9228, 0.2159], ["H", "2a", 0.2343, 0.497, -0.0005], ["H", "2a", 0.2721, 0.3362, 0.373], ["H", "2a", 0.2854, 0.8637, 0.3645], ["H", "2a", 0.2785, 0.9414, 0.6258], ["H", "2a", 0.3081, 0.9572, 0.856], ["H", "2a", 0.438, 0.203, 0.6481], ["H", "2a", 0.4779, 0.5245, 0.7096], ["O", "2a", 0.0749, 0.6405, 0.1605], ["O", "2a", 0.1553, 0.581, 0.3492], ["O", "2a", 0.283, 0.3424, 0.8208], ["O", "2a", 0.4301, 0.0417, 0.0769], ["O", "2a", 0.4931, 0.6889, 0.1375], ["N", "2a", 0.151, 0.5596, 0.2367], ["N", "2a", 0.353, 0.1959, 0.234], ["N", "2a", 0.3783, 0.2699, 0.8939]], "relaxed_in": "r²SCAN+rVV10", "before_relaxation": {"source": "a measured one from the Crystallography Open Database", "space_group": "P2_1", "cell": {"a": 7.245, "b": 9.382, "c": 10.918, "beta": 90.49}, "sites": [["C", "2a", 0.039, 0, 0.36], ["C", "2a", 0.057, 0.6252, 0.7005], ["C", "2a", 0.0721, 0.6367, 0.828], ["C", "2a", 0.1338, 0.7329, 0.6297], ["C", "2a", 0.1597, 0.7524, 0.8815], ["C", "2a", 0.2224, 0.8484, 0.6833], ["C", "2a", 0.2294, 0.9602, 0.3102], ["C", "2a", 0.2351, 0.859, 0.8095], ["C", "2a", 0.2382, 0.4263, 0.1912], ["C", "2a", 0.2689, 0.409, 0.0653], ["C", "2a", 0.2814, 0.3215, 0.2721], ["C", "2a", 0.3422, 0.2836, 0.0281], ["C", "2a", 0.3813, 0.1641, 0.1085], ["C", "2a", 0.3817, 0.0746, 0.3212], ["C", "2a", 0.4015, 0.1295, 0.4463], ["C", "2a", 0.4115, 0.1701, 0.5478], ["H", "2a", 0.0217, 0.5643, 0.8784], ["H", "2a", 0.0424, 0.4156, 0.6477], ["H", "2a", 0.0526, 0.0212, 0.4485], ["H", "2a", 0.1253, 0.7273, 0.543], ["H", "2a", 0.1682, 0.7588, 0.9682], ["H", "2a", 0.2147, 0.9351, 0.2226], ["H", "2a", 0.2395, 0.4824, 0.0085], ["H", "2a", 0.2643, 0.3372, 0.3572], ["H", "2a", 0.2725, 0.8736, 0.3536], ["H", "2a", 0.2745, 0.9205, 0.6332], ["H", "2a", 0.2948, 0.9385, 0.8464], ["H", "2a", 0.4195, 0.2029, 0.63], ["H", "2a", 0.4987, 0.5289, 0.7016], ["O", "2a", 0.081, 0.6356, 0.1614], ["O", "2a", 0.1577, 0.578, 0.3468], ["O", "2a", 0.2831, 0.3324, 0.8248], ["O", "2a", 0.4322, 0.0459, 0.0789], ["O", "2a", 0.489, 0.6923, 0.1326], ["N", "2a", 0.1545, 0.5565, 0.2361], ["N", "2a", 0.348, 0.196, 0.2337], ["N", "2a", 0.381, 0.2674, 0.8973]]}}, "values": {"formation_energy_eV_per_atom": -0.043, "energy_above_hull_meV_per_atom": 459, "cohesive_energy_eV_per_atom": 4.97, "band_gap_eV": 2.26, "gap_is_direct": true, "least_direct_gap_eV": 2.26, "density_g_per_cm3": 1.54, "volume_Å3_per_atom": 9.51, "magnetic_order": "none", "covalent_groups_of_non_metals_per_formula_unit": {"C16H13N3O5": 1}, "dimensions_of_bonding": 0, "is_polar": true, "nearest_neighbours_Å": {"C–H": 1.07, "C–C": 1.2, "C–O": 1.22, "O–N": 1.23, "C–N": 1.33}, "neighbours": {"C1 and C7": "2 H at 1.09 to 1.10 Å (106 to 107° apart) and 2 C at 1.51 to 1.55 Å (C–C–C 116°)", "C2": "3 C (2 at 1.40 and 1 at 1.51 Å)", "C3, C4, C5, C6, C8 and C10": "1 H at 1.08 to 1.09 Å and 2 C at 1.36 to 1.40 Å (C–C–C 118 to 121°)", "C9 and C12": "2 C at 1.36 to 1.45 Å and 1 N at 1.44 to 1.45 Å", "C11": "1 H at 1.08 Å, 1 N at 1.33 Å and 1 C at 1.38 Å (N–C–C 120°)", "C13": "1 O at 1.22 Å, 1 N at 1.43 Å and 1 C at 1.45 Å", "C14": "1 H at 1.10 Å, 2 C at 1.45 and 1.55 Å and 1 N at 1.50 Å", "C15": "2 C at 1.20 and 1.45 Å (176° apart)", "C16": "1 H at 1.07 Å and 1 C at 1.20 Å", "H1, H2, H3, H4, H5, H6, H7, H8, H9, H10, H11, H12 and H13": "1 C at 1.07 to 1.10 Å", "O1, O2, O3 and O5": "1 N at 1.23 Å", "O4": "1 C at 1.22 Å", "N1 and N3": "2 O at 1.23 Å (124° apart) and 1 C at 1.44 to 1.45 Å", "N2": "3 C (1 at 1.33, 1 at 1.43 and 1 at 1.50 Å)"}, "lowest_mixture_of_other_formulas": [{"formula": "(NH4)2CO3·H2O", "space_group": "Pnma", "share_of_atoms": 0.46, "formation_energy_eV_per_atom": -0.855, "structure_is_from": "OQMD"}, {"formula": "C", "share_of_atoms": 0.392}, {"formula": "NH4CH2O2N", "space_group": "Ibam", "share_of_atoms": 0.149, "formation_energy_eV_per_atom": -0.731, "structure_is_from": "the Materials Project"}], "energy_above_that_mixture_meV_per_atom": 459}, "measured": ["Measured at 173 K: a = 7.245 Å, b = 9.382 Å, c = 10.918 Å and β = 90.49° (Cheng et al., Chem. Sci., 2017; COD 1546622). The relaxed volume is 5.2% smaller. In the measured cell, the relaxed fractional coordinates put every atom but H within 0.13 Å of its measured place, and every H within 0.24 Å. A measured place of H is often rough, above all where it was found with X-rays, which hardly see H and put it too near the atom that it is bonded to. One C atom's nearest C in the measured crystal lies at 1.17 Å, and in the relaxed one those two lie 1.20 Å apart. Either the calculation or the measurement may be at fault, since published coordinates are often much less sure than the cell."], "notes_on_the_results": {"notes": ["DFT reaches this structure both by itself and after a learned potential has taken the relaxation's first steps. No distortion of lower symmetry was looked for, except any that an order of spins or orbitals brings, so the crystal may be unstable against one.", "Its volume ends 5% smaller than in the measured structure from which it began. The calculation leaves out thermal and zero-point expansion.", "The strongest bonds, judged by their lengths, form separate C₁₆H₁₃O₅N₃ groups, and the shortest contact between those is H–H at 2.04 Å. Between atoms other than H it is O–N at 2.87 Å.", "No moments survive from a start with parallel spins.", "The band gap is direct, at the zone-boundary point k = (0.5, 0, 0). Here k is in the reciprocal axes of the conventional cell."]}, "run_times": {"relaxation_and_ground_state": ["The learned potential PET-MAD, first guess at the structure, which DFT may not use (74 atoms): 30 s on 4 vCPUs (Intel Xeon).", "r²SCAN+rVV10 single point, 2 runs (74 atoms, spin-polarised): 20 s (16 k-points) and 67 s (12 k-points) on 16 vCPUs.", "r²SCAN+rVV10 relaxation, 4 runs (74 atoms): from 21 s (16 k-points, 2 steps) to 59 s (12 k-points, 14 steps) on 16 vCPUs (Intel Xeon), summing to 2.8 min.", "r²SCAN+rVV10 single point with band energies, 2 runs (74 atoms, 16 k-points): 26 s (bands at 25 k-points) and 33 s (bands at 48 k-points) on 16 vCPUs (AMD EPYC).", "Together these used 86 vCPU-minutes."]}}